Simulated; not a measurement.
{"formula": "Tl2WBr8", "space_group": "C2/m", "property": "spin–orbit splittings at the band edges", "method": {"name": "r²SCAN with spin–orbit coupling", "program": "dft", "known_error": "In our tests on 11 semiconductors with no atom heavier than tellurium, r²SCAN's split-off energies were typically 5% under the measured ones (in Carrier and Wei, arXiv:cond-mat/0403409), while its gaps are usually too narrow, and its spin splittings have had only one test against measurement (Sakano et al., arXiv:1205.3005)."}, "notes": ["The bands, and so the gap, were made self-consistent with spin–orbit coupling, with no atom moved."], "caution": "The crystal's structure or ground state is in some doubt; see the notes after the results.", "structure": {"cell": {"a": 12.248, "b": 9.994, "c": 6.318, "beta": 98.71}, "sites": [["Tl", "4i", 0.3681, 0, 0.2011], ["W", "2a", 0, 0, 0], ["Br", "4i", 0.1156, 0, 0.352], ["Br", "4i", 0.3875, 0, 0.7125], ["Br", "8j", 0.1209, 0.172, 0.8775]], "relaxed_in": "r²SCAN+rVV10", "starting_structure": "a calculated one from the Alexandria database"}, "values": {"r²SCAN_gap_without_the_coupling_eV": 0.07, "r²SCAN_gap_with_the_coupling_eV": 0.0}, "ground_state": {"method": "r²SCAN+rVV10", "program": "dft", "energy_above_hull_meV_per_atom": 87, "magnetic_order": "none"}, "notes_on_the_results": {"notes": ["With the coupling any gap is under 0.05 eV in this functional, so there are no band edges to tell of.", "HSE06 with the coupling keeps a gap, of 0.24 eV.", "The remaining notes are on the crystal's structure and ground state.", "The crystal's strongest bonds, judged by their lengths, formed chains before its relaxation, and now form a three-dimensional network.", "In r²SCAN+rVV10, a gap as narrow as this crystal's is often half the real one, or less.", "Spin–orbit coupling takes the ground state's density of states at the Fermi level from 0.00 to 0.25 per eV per atom."]}, "run_times": {"this_property": ["r²SCAN single point, 2 runs (11 atoms): 9 s (30 k-points) and 43 s (120 k-points) on 4 vCPUs (Intel Xeon).", "r²SCAN single point with band energies, 2 runs (11 atoms, 64 k-points): 9 s (bands at 119 k-points) and 12 s (bands at 71 k-points) on 16 vCPUs (Intel Xeon).", "r²SCAN+SOC single point with band energies (11 atoms, 48 k-points, with a search for the band edges over many further k-points): 25 s on 16 vCPUs (Intel Xeon).", "Together these used 16 vCPU-minutes."]}}